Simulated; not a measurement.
{"formula": "ScCu3", "space_group": "Pmmn", "property": "electric field gradients and quadrupole couplings", "method": {"name": "r²SCAN", "program": "dft", "known_error": "In our tests on 74 crystals, 83 quadrupole couplings of various elements lay typically 10% from the measured ones, and within 25% four times in five, though small ones can be far off."}, "notes": ["The gradients are for atoms at rest. Vzz is the tensor's principal value of largest size. A coupling is the size of eQVzz/h, for the isotope's tabulated quadrupole moment Q (Stone, IAEA, INDC(NDS)-0833, 2021). A site's number counts its element's sites in the structure's order."], "caution": "Some of these results are doubtful; see the notes after them.", "structure": {"origin_choice": 2, "cell": {"a": 4.403, "b": 5.405, "c": 4.661}, "sites": [["Sc", "2a", 0.25, 0.25, 0.1484], ["Cu", "2b", 0.25, 0.75, 0.1954], ["Cu", "4e", 0.25, 0.5032, 0.6541]], "relaxed_in": "r²SCAN", "starting_structure": "a calculated one from the Open Quantum Materials Database"}, "values": {"sites": {"Sc": {"Vzz_1e21_V_per_m2": 1.03, "asymmetry": 0.34, "isotope": "45Sc", "quadrupole_coupling_size_MHz": 5.49, "highest_NQR_line_MHz": 1.16}, "Cu1": {"Vzz_1e21_V_per_m2": 2.97, "asymmetry": 0.4, "Vzz_axis": "along b (towards a neighbouring Sc)", "isotope": "63Cu", "quadrupole_coupling_size_MHz": 15.8, "highest_NQR_line_MHz": 8.12}, "Cu2": {"Vzz_1e21_V_per_m2": -1.17, "asymmetry": 0.93, "Vzz_axis": "along a", "isotope": "63Cu", "quadrupole_coupling_size_MHz": 6.23, "highest_NQR_line_MHz": 3.53}}}, "ground_state": {"method": "r²SCAN", "program": "dft", "energy_above_hull_meV_per_atom": 35, "magnetic_order": "none"}, "notes_on_the_results": {"notes": ["By Löwdin's projections, Cu1's d orbitals hold 9.73 electrons, and dxy + dx²−y² − (dxz + dyz)/2 − dz² is +0.02, with z along the axis of Vzz; Cu2's d orbitals hold 9.73 electrons, and dxy + dx²−y² − (dxz + dyz)/2 − dz² is 0.00, with z along the axis of Vzz. These counts move charge from anions to cations, so they compare only between sites with like neighbours, and to about 0.03 electron. A positive imbalance makes Vzz more positive, but uneven p orbitals, which aren't counted, often outweigh it.", "At Sc, a coarser mesh of k-points may change the gradient by up to a quarter, or by 0.04 × 10²¹ V/m² where it is small.", "Where the asymmetry is near 1, Vzz's sign and axis say little.", "The remaining notes are on the crystal's structure and ground state.", "Learned potentials relaxed some other structures of this formula and put them higher, and DFT didn't calculate them, so one may still be lower."]}, "run_times": {"this_property": ["r²SCAN single point with electric field gradients, 2 runs (8 atoms): 15 s (1,680 k-points) and 22 s (3,432 k-points) on 16 vCPUs (AMD EPYC).", "r²SCAN single point (8 atoms, 784 k-points): 34 s on 4 vCPUs (AMD EPYC).", "Together these used 12 vCPU-minutes."]}}